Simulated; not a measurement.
{"formula": "Ba3PbCl4F4", "space_group": "P4mm", "property": "effective masses", "method": {"name": "r²SCAN without spin–orbit coupling or phonons, as the bare bands' conductivity masses, averaged over each edge's carriers at 300 K", "program": "The DFT code and BoltzTraP2 26.3.1"}, "notes": ["A carrier's mass is the harmonic mean over directions.", "The distance to the next band is the least at one k-point, among the states within 0.1 eV of the edge.", "Spin–orbit coupling on its heavy atoms can change the masses markedly.", "Values are capped at 50 mₑ. A heavier mass is only rough, and the interpolation's noise can make it far too light.", "The remaining notes are on the crystal's structure and ground state.", "Without spin–orbit coupling, the gap in r²SCAN of a halide of Tl or Pb is typically about 10% too narrow.", "With spin–orbit coupling a gap in r²SCAN is usually too narrow, so it needn't be nearer the real one than the gap without."], "caution": "Some of these results are doubtful; see the notes after them.", "structure": {"cell": {"a": 4.34, "c": 14.426}, "sites": [["Ba", "1a", 0, 0, 0], ["Ba", "1a", 0, 0, 0.4894], ["Ba", "1b", 0.5, 0.5, 0.6989], ["Pb", "1b", 0.5, 0.5, 0.1991], ["Cl", "1a", 0, 0, 0.2676], ["Cl", "1a", 0, 0, 0.7752], ["Cl", "1b", 0.5, 0.5, 0.4143], ["Cl", "1b", 0.5, 0.5, 0.9255], ["F", "2c", 0.5, 0, 0.1039], ["F", "2c", 0.5, 0, 0.5947]], "relaxed_in": "r²SCAN", "starting_structure": "a calculated one, made by putting other elements into a structure from the Materials Project or the Crystallography Open Database and relaxing it with the learned potential PET-OMat"}, "values": {"electron_mass_mₑ": 0.92, "electron_masses_by_direction_mₑ": {"in the ab plane": 0.68, "along c": 3.5}, "electron_density_of_states_mass_mₑ": 0.99, "effective_density_of_conduction_states_at_300_K_per_cm3": 2.5e+19, "conduction_bottom_at": "Z", "distance_to_the_next_conduction_band_eV": 0.84, "hole_mass_mₑ": 3.8, "hole_masses_by_direction_mₑ": {"in the ab plane": 2.6, "along c": "over 50"}, "hole_density_of_states_mass_mₑ": 5.4, "effective_density_of_valence_states_at_300_K_per_cm3": 3.1e+20, "valence_top_at": "X", "distance_to_the_next_valence_band_eV": 0.23}, "ground_state": {"method": "r²SCAN", "program": "dft", "energy_above_hull_meV_per_atom": 9, "magnetic_order": "none"}, "notes_on_the_results": {"notes": ["Holes, whose edge lies at X: 2.56 mₑ in the ab plane and over 2800 along c, with a harmonic mean of 3.85. Their density-of-states mass, with all bands and valleys, is 5.39 mₑ. At the edge's own wavevector, the next band lies 0.43 eV lower. Among the states within 0.1 eV of the edge, that vertical distance falls to about 0.23 eV."], "on_the_method": {"known_error": "We have no test on bands as narrow as its holes', whose masses depend strongly on the functional, and whose real carriers often hop as small polarons."}}, "run_times": {"this_property": ["r²SCAN single point with band energies, 2 runs (12 atoms, 32 k-points): 13 s (bands at 1 k-point) and 22 s (bands at 30 k-points) on 4 vCPUs (Intel Xeon).", "r²SCAN single point with band energies, 4 runs (12 atoms, 32 k-points): from 6 s (bands at 125 k-points) to 14 s (bands at 320 k-points) on 16 vCPUs, summing to 45 s.", "BoltzTraP2, band interpolation and Boltzmann transport (12 atoms, 7 bands, 244 irreducible k-points): 4 s on 4 vCPUs (AMD EPYC).", "Together these used 15 vCPU-minutes."]}}